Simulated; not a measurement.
{"formula": "K2SrCdSb2", "space_group": "Pmc2_1", "property": "spin–orbit splittings at the band edges", "method": {"name": "r²SCAN with spin–orbit coupling", "program": "dft", "known_error": "In our tests on 11 semiconductors with no atom heavier than tellurium, r²SCAN's split-off energies were typically 5% under the measured ones (in Carrier and Wei, arXiv:cond-mat/0403409), while its gaps are usually too narrow, and its spin splittings have had only one test against measurement (Sakano et al., arXiv:1205.3005)."}, "notes": ["The bands, and so the gap, were made self-consistent with spin–orbit coupling, with no atom moved.", "Coordinates of k are in the reciprocal axes of the conventional cell.", "The remaining notes are on the crystal's structure and ground state.", "Without spin–orbit coupling, a narrow gap in r²SCAN+rVV10 of a compound of Sb, Te, Hg or Tl can be too wide as well as too narrow.", "With spin–orbit coupling a gap in r²SCAN+rVV10 is usually too narrow, so it needn't be nearer the real one than the gap without."], "caution": "Some of these results are doubtful; see the notes after them.", "structure": {"cell": {"a": 4.938, "b": 9.835, "c": 8.186}, "sites": [["K", "2a", 0, 0.1617, 0], ["K", "2b", 0.5, 0.0768, 0.3144], ["Sr", "2a", 0, 0.4542, 0.3439], ["Cd", "2b", 0.5, 0.3241, 0.6886], ["Sb", "2a", 0, 0.1841, 0.5908], ["Sb", "2b", 0.5, 0.39, 0.0582]], "relaxed_in": "r²SCAN+rVV10", "starting_structure": "a calculated one from the Materials Project"}, "values": {"r²SCAN_gap_without_the_coupling_eV": 0.74, "r²SCAN_gap_with_the_coupling_eV": 0.58, "valence_top_at": "near k = (0.01, 0, 0)", "conduction_bottom_at": "Γ", "valence_spin_splitting_meV": 9, "valence_spin_splitting_coefficient_α_eV_Å": 0.44, "conduction_spin_splitting_meV": 1, "conduction_spin_splitting_coefficient_α_eV_Å": 0.18}, "ground_state": {"method": "r²SCAN+rVV10", "program": "dft", "energy_above_hull_meV_per_atom": 0, "magnetic_order": "none"}, "notes_on_the_results": {"notes": ["Without the coupling, the valence edge at Γ has three levels within 302 meV. With it, the second pair of levels there lies 176 meV lower than the first, and the third 678 meV lower. The closest fit to one threefold level has a split-off energy of 538 meV. That doesn't count as a value, since levels so far apart may be unrelated, and fit by chance.", "Without the coupling, the conduction edge isn't a threefold level that lies clear of the other bands, so it gets no split-off energy.", "Spins at the valence edge: the band's two branches lie 8.7 meV apart. The edge lies 0.010 Å⁻¹ from Γ, where time reversal makes them meet, and 2.2 meV higher than the band there. Near Γ they part by 2αk, with a linear coefficient α of 0.44 eV Å along [1 0 0] and next to nothing across it. The spins keep mostly to one axis, along [0 1 0]. Their component along it makes up 100% of their squared length, with each direction of k weighted by its splitting squared.", "Spins at the conduction edge: the band's two branches lie 1.2 meV apart. The edge lies 0.003 Å⁻¹ from Γ, where time reversal makes them meet, and under 1 meV lower than the band there. Near Γ they part by 2αk, with a linear coefficient α of 0.18 eV Å along [1 0 0] and next to nothing across it. The spins keep mostly to one axis, along [0 1 0]. Their component along it makes up 99% of their squared length, with each direction of k weighted by its splitting squared."]}, "run_times": {"this_property": ["r²SCAN single point, 2 runs (12 atoms): 17 s (24 k-points) and 47 s (108 k-points) on 4 vCPUs.", "r²SCAN single point with band energies (12 atoms, 60 k-points, bands at 87 k-points): 44 s on 16 vCPUs (AMD EPYC).", "r²SCAN single point with band energies (12 atoms, 60 k-points, bands at 8 k-points): 36 s on 4 vCPUs (Intel Xeon).", "r²SCAN+SOC single point with band energies (12 atoms, 54 k-points, with a search for the band edges): 8.0 min on 16 vCPUs (Intel Xeon).", "Together these used 2.4 vCPU-hours."]}}